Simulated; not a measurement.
{"formula": "HfVMo", "space_group": "Imma", "property": "optical response and colour of a metal", "method": {"name": "r²SCAN", "program": "dft", "known_error": "In our tests on 21 metals, its reflectance near 633 nm missed the measured one by 4 percentage points in the median, but by 19 to 28 in copper, TiN and AuAl₂, and in an earlier test by 38 in VN."}, "notes": ["The spectrum is that of independent particles, without local fields or spin–orbit coupling. The free electrons' damping isn't calculated, but taken as 0.1 eV. The transitions between bands are smeared by 0.1 eV, and their lifetimes, which would smooth peaks and dips, are left out.", "A reflectance is a flat surface's at normal incidence, and the colour is that of its mirror reflection in daylight. They and ε are means over polarisations. The film is free-standing and has that mean ε, and the sunlight is AM1.5G. The sphere is far smaller than the wavelength, and a value for a range is a mean over photon energy.", "The lowest plasmon is taken as the first energy at which ε₁ rises through zero with an ε₂ under 2, or under 5 if that zero is sharp. The strongest peak of energy loss can lie far higher. Over 8 eV ε₁ often grazes zero, so the plasmon can be many eV wide, and another zero could have counted. Its energy hasn't been tested against measurement."], "values": {"unscreened_plasma_energy_of_free_electrons_eV": 4.14, "least_unscreened_plasma_energy_over_polarisations_eV": 3.53, "polarisation_of_plasmon_and_onset": "along a", "lowest_plasmon_eV": 19.47, "interband_onset_eV": null, "reflectance_percent": {"450 nm": 62, "550 nm": 65, "633 nm": 62, "650 nm": 62}, "permittivity_at_633_nm": {"ε1": 2.2, "ε2": 37}, "interband_ε2": {"0.5 eV": 82, "0.75 eV": 59, "1 eV": 42, "1.25 eV": 36, "1.5 eV": 38, "2 eV": 37, "3 eV": 21, "5 eV": 11}, "colour_CIELAB": {"L*": 84, "a*": -2, "b*": 2, "C*": 2}, "sunlight_absorbed_by_an_opaque_piece_percent": 36, "daylight_through_a_10_nm_film_percent": 12, "width_of_hyperbolic_range_eV": 0.0, "absorption_of_a_small_sphere_in_water_um2_per_um3": {"400 to 700 nm": 9.5, "700 to 1350 nm": 3.4}, "mean_interband_ε2_from_800_to_2500_nm": 48}, "structure": {"cell": {"a": 5.204, "b": 5.305, "c": 7.375}, "sites": [["Hf", "4e", 0, 0.25, 0.6252], ["V", "4a", 0, 0, 0], ["Mo", "4c", 0.25, 0.25, 0.25]], "relaxed_in": "r²SCAN", "starting_structure": "a calculated one, made by putting other elements into a structure from the Materials Project or the Crystallography Open Database and relaxing it with the learned potential PET-OMat"}, "ground_state": {"method": "r²SCAN", "program": "dft", "energy_above_hull_meV_per_atom": 0, "magnetic_order": "none"}, "notes_on_the_results": {"notes": ["The DFT code found the electrons' ground state again for the spectrum, with its own PAW datasets, at the structure that an earlier build had relaxed. The spectrum's ε₁ includes, at each photon energy, the part from the empty bands above those that are summed, and from the atoms' cores where their datasets allow that.", "The free electrons' plasma energy is 4.14 eV (5.1 along a, 3.5 along b and 3.6 along c). The plasmon is given for light polarised along a, where the crystal conducts best. That polarisation's ε₁ first rises through zero at 1.38 eV, but with an ε₂ of 36 that is too damped to count as a plasmon. The lowest zero that is sharp, or has little loss, is the plasmon at 19.47 eV.", "For light polarised along a, the ε₂ of the transitions between bands is already over 1 at 0.3 eV, the lowest energy that is looked at, so no onset is given. A clear window, in which it stays under 1 just above the plasmon, is looked for only where the plasmon lies under 5 eV.", "At 633 nm, by axis, ε is −0.11 + 38i along a, 0.15 + 33i along b and 6.6 + 41i along c. Depending on the polarisation, it reflects 63% along a, 61% along b and 62% along c, a contrast of 2 points.", "The absorption of a small sphere of it in water has no strong, clear peak between 0.5 and 5 eV, but rises to 48 μm² per μm³ by 5 eV. The sphere's plasmon needs ε₁ near −3.5 and a small ε₂.", "From 0.90 eV to 1.38 eV, ε₁ is negative for one polarisation and positive for another, and that is the widest of several such stretches. But to count as hyperbolic it has to be larger in size than ε₂ in both, and no such range is 0.05 eV wide. Within that stretch it comes nearest at 1.13 eV, where ε is −12 + 44i along a, 10 + 38i along b and 6.3 + 36i along c."]}, "run_times": {"this_property": ["r²SCAN single point with independent-particle optics (6 atoms, 576 k-points, 62 empty bands, k·p interpolation between 288 of the k-points): 54 s on 16 vCPUs (Intel Xeon)."]}}